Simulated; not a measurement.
{"formula": "CsSbS2", "space_group": "P2_1/c", "property": "relaxed structure and ground state", "method": {"name": "PBE+D3", "program": "dft", "in_general": "The crystal is relaxed with density functional theory in a plane-wave PAW code, using PBE+D3, with spin. That is PBE, a GGA functional, with the D3(BJ) correction for dispersion forces. DFT starts from a learned potential's guess (PET-MAD or PET-OMat) where that lies near the starting structure, and from the starting structure too where the guess goes far. A few collinear magnetic orders are tried wherever a moment survives, and the relaxation keeps the starting symmetry unless such an order lowers it. All this is at 0 K, for perfectly ordered crystals, without zero-point energy, spin–orbit coupling or a Hubbard U."}, "values": {"volume_Å3_per_atom": 32.14, "density_g_per_cm3": 4.12, "formation_energy_eV_per_atom": -0.781, "band_gap_eV": 1.73, "least_direct_gap_eV": 1.96, "magnetic_order": "none"}, "structure": {"cell": {"a": 7.569, "b": 9.729, "c": 7.154, "beta": 102.57}, "sites": [["Cs", "4e", 0.1509, 0.0674, 0.2891], ["Sb", "4e", 0.4136, 0.6675, 0.3646], ["S", "4e", 0.1894, 0.7459, 0.5451], ["S", "4e", 0.3244, 0.0701, 0.7996]], "relaxed_in": "PBE+D3", "starting_structure": "a measured one from the Crystallography Open Database", "before_relaxation": {"space_group": "P2_1/c", "cell": {"a": 7.715, "b": 9.784, "c": 7.059, "beta": 101.44}, "sites": [["Cs", "4e", 0.1556, 0.0738, 0.2877], ["Sb", "4e", 0.3987, 0.6651, 0.3505], ["S", "4e", 0.1885, 0.7451, 0.5447], ["S", "4e", 0.3118, 0.0662, 0.8022]]}}, "measured": ["Measured at an unlisted temperature: a = 7.715 Å, b = 9.784 Å, c = 7.059 Å and β = 101.44° (Doklady Akademii Nauk SSSR 251, 603, 1980; COD 1530125). The relaxed volume is 1.5% smaller. In the measured cell, the relaxed fractional coordinates put every atom within 0.14 Å of its measured place."], "notes_on_the_results": {"notes": ["Relaxed CsSbS₂: space group P2_1/c, 16 atoms in the primitive cell, 32.14 Å³ per atom, 4.12 g/cm³", "Neighbours: Cs has 8 S at 3.56 to 4.00 Å and 1 Sb at 3.82 Å [1 more S at 4.37 Å]. Sb has 4 S at 2.42 to 2.92 Å [SbS₄, with angles of 88 to 177°]. S1 has 2 Sb at 2.47 and 2.67 Å (99° apart) and 4 Cs (3 at 3.56 and 1 at 3.60 Å). S2 has 2 Sb at 2.42 and 2.92 Å (92° apart) and 4 Cs (1 at 3.60, 2 at 3.76 and 1 at 4.00 Å). The shortest Sb–Sb distance is 3.87 Å.", "Formation energy: −0.781 eV per atom, from bcc Cs (space group Im-3m), rhombohedral Sb (space group R-3m) and orthorhombic S₈ (space group Fddd).", "Magnetism: no moments survive from a start with parallel spins.", "Band gap (PBE+D3): 1.73 eV, indirect, from a point near k = (0.04, 0, 0.35) to a point near k = (0.33, 0, 0). The least direct gap is 1.96 eV, at a point near k = (0.31, 0.11, 0.02). Here k is in the reciprocal axes of the conventional cell."]}, "run_times": {"this_calculation": ["PBE+D3 single point, 2 runs (16 atoms): 26 s (20 k-points, spin-polarised) and 29 s (72 k-points) on 4 vCPUs (Intel Xeon).", "PBE+D3 relaxation (16 atoms, 20 k-points, 8 steps): 33 s on 4 vCPUs (Intel Xeon).", "PBE+D3 single point with band energies, 2 runs (16 atoms, 20 k-points): 7 s (bands at 47 k-points) and 15 s (bands at 66 k-points) on 16 vCPUs (Intel Xeon).", "PBE+D3 single point with band energies (16 atoms, 20 k-points, bands at 15 k-points): 19 s on 4 vCPUs (Intel Xeon).", "s-dftd3, D3 dispersion energies at several volumes (16 atoms): 1 s on 4 vCPUs (AMD EPYC).", "Together these used 13 vCPU-minutes."]}}